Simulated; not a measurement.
{"formula": "BaBeO2", "space_group": "P3_121", "property": "spin–orbit splittings at the band edges", "method": {"name": "r²SCAN with spin–orbit coupling", "program": "dft", "known_error": "In our tests on 11 semiconductors with no atom heavier than tellurium, r²SCAN's split-off energies were typically 5% under the measured ones (in Carrier and Wei, arXiv:cond-mat/0403409), while its gaps are usually too narrow, and its spin splittings have had only one test against measurement (Sakano et al., arXiv:1205.3005)."}, "notes": ["The bands, and so the gap, were made self-consistent with spin–orbit coupling, with no atom moved.", "Coordinates of k are in the reciprocal axes of the conventional cell.", "The remaining notes are on the crystal's structure and ground state.", "The gap in r²SCAN is typically 20 to 30% too narrow, by our tests."], "structure": {"cell": {"a": 5.492, "c": 6.398}, "sites": [["Ba", "3a", 0.3459, 0, "1/3"], ["Be", "3b", 0.4239, 0, "5/6"], ["O", "6c", 0.1857, 0.749, 0.9621]], "relaxed_in": "r²SCAN", "starting_structure": "a guess, made by putting other elements into another crystal's structure, and relaxing or resizing it with learned potentials"}, "values": {"r²SCAN_gap_without_the_coupling_eV": 4.75, "r²SCAN_gap_with_the_coupling_eV": 4.72, "valence_top_at": "near k = (0.19, 0, 0.4)", "conduction_bottom_at": "near k = (0, 0, 0.42)", "valence_spin_splitting_meV": 36, "conduction_spin_splitting_meV": 4, "conduction_spin_splitting_coefficient_α_eV_Å": "under 0.05"}, "ground_state": {"method": "r²SCAN", "program": "dft", "energy_above_hull_meV_per_atom": 160, "magnetic_order": "none"}, "notes_on_the_results": {"notes": ["Without the coupling, neither edge is a threefold level that lies clear of the other bands, so no split-off energy is given.", "Spins at the valence edge: the band's two branches lie 36 meV apart. The edge is a valley away from the k-points at which time reversal makes them meet, so it has no linear coefficient.", "Spins at the conduction edge: the band's two branches lie 4.2 meV apart. The edge lies 0.082 Å⁻¹ from A, where time reversal makes them meet, and 1.5 meV lower than the band there. Near A they have no splitting that is linear in k, or one with a coefficient under 0.05 eV Å. The fit gives about 0.025, which is too small to be resolved here.", "The remaining notes are on the crystal's structure and ground state.", "The crystal lies 160 meV per atom above another structure of this formula, one from our own calculations in space group Cmce."]}, "run_times": {"this_property": ["r²SCAN+SOC single point with band energies (12 atoms, 72 k-points, with a search for the band edges over many further k-points): 25 s on 16 vCPUs (Intel Xeon)."]}}